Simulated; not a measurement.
{"series": "Core levels of the products of the adsorption of HI on bare silicides and aluminides", "what_changes": "the compound", "about": "These values are gathered from the members' own records, and the series may have further members that aren't given here. A pair of members is compared in the methods that have both. The methods disagree on it if two put it in opposite orders, each by more than any stated margin, and it's otherwise too close to tell if one is within that margin. Signs are counted likewise. A percentage is null where the mean size is within the margin. Agreement between methods doesn't show that they're right.", "quantities": [{"quantity": "I 3d5/2 binding energy from the Fermi level, in eV", "methods_and_checks": ["Plane-wave PAW DFT in VASP 6.6.1, as the difference of total energies with and without a core hole, corrected on a surface for the hole's periodic images. Each functional takes the same structure, which r²SCAN+rVV10 in our DFT code relaxed, mostly from a learned potential's proposal. Each element's binding energies are tied to one measured line, so the functionals' agreement on their size shows little, and it's their changes between members that test them. The runs have a frozen core, and on our test molecules r²SCAN's 2p shifts of Al, Si, P and S were on average 6 to 7% larger than all-electron PySCF's, by up to 0.6 eV, and some metals' were off by as large a share or more. A small shift whose initial- and final-state parts nearly cancel can be off by a larger one. A member with unlike atoms of an element gives the sort that its note names. Unless the quantity names an element, that atom can be of another element from one member to the next, as the one that binds comes first. Outside metals each face has its own zero, its vacuum level, so a change of binding energy between faces includes that of their potentials, and spectra wouldn't show it as it stands. Members can differ in their site and coverage, and their own records have the known errors."], "members": [{"member": "bare CoSi₂(111), ending in a Si–Co–Si trilayer", "note": "3d5/2 of I, bonded to Co and Si of the surface; its sort is unchecked against measurements", "r²SCAN": 619.3, "RPBE": 619.39, "PBEsol": 619.41}, {"member": "bare NiSi(010), in the setting Pnma, whose b is the shortest axis", "note": "3d5/2 of I, bonded to Si of the surface; its sort is unchecked against measurements", "r²SCAN": 619.21, "RPBE": 619.26, "PBEsol": 619.24}, {"member": "bare NiAl(110)", "note": "3d5/2 of I, bonded to 2 Ni and Al of the surface; its sort is unchecked against measurements", "r²SCAN": 619.86, "RPBE": 619.9, "PBEsol": 619.9}, {"member": "bare RuAl(110)", "note": "3d5/2 of I, bonded to 2 Ru of the surface; its sort is unchecked against measurements", "r²SCAN": 619.5, "RPBE": 619.57, "PBEsol": 619.57}], "agreement": {"margin": 0.1, "all methods": {"on_each_member's_sign": {"agree": 4, "disagree": 0}, "on_each_pair's_order": {"agree": 5, "disagree": 0, "too_close_to_tell": 1}}, "RPBE against r²SCAN": {"on_each_member's_sign": {"agree": 4, "disagree": 0}, "on_each_pair's_order": {"agree": 5, "disagree": 0, "too_close_to_tell": 1}, "mean_difference": 0.0625, "mean_absolute_difference_as_percent_of_the_mean_size": 0.0, "mean_absolute_difference_in_changes_between_members_as_percent_of_their_mean_size": 7.9}, "PBEsol against r²SCAN": {"on_each_member's_sign": {"agree": 4, "disagree": 0}, "on_each_pair's_order": {"agree": 5, "disagree": 0, "too_close_to_tell": 1}, "mean_difference": 0.0625, "mean_absolute_difference_as_percent_of_the_mean_size": 0.0, "mean_absolute_difference_in_changes_between_members_as_percent_of_their_mean_size": 12.6}}}, {"quantity": "shift from free HI's I bonded to H, in eV", "methods_and_checks": ["Plane-wave PAW DFT in VASP 6.6.1, as the difference of total energies with and without a core hole, corrected on a surface for the hole's periodic images. Each functional takes the same structure, which r²SCAN+rVV10 in our DFT code relaxed, mostly from a learned potential's proposal. Each element's binding energies are tied to one measured line, so the functionals' agreement on their size shows little, and it's their changes between members that test them. The runs have a frozen core, and on our test molecules r²SCAN's 2p shifts of Al, Si, P and S were on average 6 to 7% larger than all-electron PySCF's, by up to 0.6 eV, and some metals' were off by as large a share or more. A small shift whose initial- and final-state parts nearly cancel can be off by a larger one. A member with unlike atoms of an element gives the sort that its note names. Unless the quantity names an element, that atom can be of another element from one member to the next, as the one that binds comes first. Outside metals each face has its own zero, its vacuum level, so a change of binding energy between faces includes that of their potentials, and spectra wouldn't show it as it stands. Members can differ in their site and coverage, and their own records have the known errors."], "members": [{"member": "bare CoSi₂(111), ending in a Si–Co–Si trilayer", "note": "3d5/2 of I, bonded to Co and Si of the surface; counted from free HI's I bonded to H; its sort is unchecked against measurements", "r²SCAN": -2.97, "RPBE": -3.11, "PBEsol": -2.95}, {"member": "bare NiSi(010), in the setting Pnma, whose b is the shortest axis", "note": "3d5/2 of I, bonded to Si of the surface; counted from free HI's I bonded to H; its sort is unchecked against measurements", "r²SCAN": -3.63, "RPBE": -3.76, "PBEsol": -3.58}, {"member": "bare NiAl(110)", "note": "3d5/2 of I, bonded to 2 Ni and Al of the surface; counted from free HI's I bonded to H; its sort is unchecked against measurements", "r²SCAN": -2.88, "RPBE": -3.04, "PBEsol": -2.85}, {"member": "bare RuAl(110)", "note": "3d5/2 of I, bonded to 2 Ru of the surface; counted from free HI's I bonded to H; its sort is unchecked against measurements", "r²SCAN": -3.31, "RPBE": -3.41, "PBEsol": -3.19}], "agreement": {"margin": 0.1, "all methods": {"on_each_member's_sign": {"agree": 4, "disagree": 0}, "on_each_pair's_order": {"agree": 5, "disagree": 0, "too_close_to_tell": 1}}, "RPBE against r²SCAN": {"on_each_member's_sign": {"agree": 4, "disagree": 0}, "on_each_pair's_order": {"agree": 5, "disagree": 0, "too_close_to_tell": 1}, "mean_difference": -0.132, "mean_absolute_difference_as_percent_of_the_mean_size": 4.1, "mean_absolute_difference_in_changes_between_members_as_percent_of_their_mean_size": 7.3}, "PBEsol against r²SCAN": {"on_each_member's_sign": {"agree": 4, "disagree": 0}, "on_each_pair's_order": {"agree": 5, "disagree": 0, "too_close_to_tell": 1}, "mean_difference": 0.055, "mean_absolute_difference_as_percent_of_the_mean_size": 1.7, "mean_absolute_difference_in_changes_between_members_as_percent_of_their_mean_size": 12.4}}}, {"quantity": "shift from the substrate's own line, of a surface atom that the species has changed, in eV", "methods_and_checks": ["Plane-wave PAW DFT in VASP 6.6.1, as the difference of total energies with and without a core hole, corrected on a surface for the hole's periodic images. Each functional takes the same structure, which r²SCAN+rVV10 in our DFT code relaxed, mostly from a learned potential's proposal. Each element's binding energies are tied to one measured line, so the functionals' agreement on their size shows little, and it's their changes between members that test them. The runs have a frozen core, and on our test molecules r²SCAN's 2p shifts of Al, Si, P and S were on average 6 to 7% larger than all-electron PySCF's, by up to 0.6 eV, and some metals' were off by as large a share or more. A small shift whose initial- and final-state parts nearly cancel can be off by a larger one. A member with unlike atoms of an element gives the sort that its note names. Unless the quantity names an element, that atom can be of another element from one member to the next, as the one that binds comes first. Outside metals each face has its own zero, its vacuum level, so a change of binding energy between faces includes that of their potentials, and spectra wouldn't show it as it stands. Members can differ in their site and coverage, and their own records have the known errors."], "members": [{"member": "bare CoSi₂(111), ending in a Si–Co–Si trilayer", "note": "2p3/2 of surface Co bonded to 7 Si, and to I of the species; its sort is unchecked against measurements", "r²SCAN": -0.28, "RPBE": -0.29, "PBEsol": -0.27}, {"member": "bare NiSi(010), in the setting Pnma, whose b is the shortest axis", "note": "2p3/2 of surface Si bonded to 4 Ni and Si, and to I of the species; its sort is unchecked against measurements", "r²SCAN": 0.07, "RPBE": 0.03, "PBEsol": 0.06}, {"member": "bare NiAl(110)", "note": "2p3/2 of surface Ni bonded to 6 Al and 4 Ni, and to I of the species; its sort is unchecked against measurements", "r²SCAN": -0.26, "RPBE": -0.26, "PBEsol": -0.26}, {"member": "bare RuAl(110)", "note": "3d5/2 of surface Ru bonded to 6 Al and 4 Ru, and to I of the species; its sort is unchecked against measurements", "r²SCAN": 0.04, "RPBE": 0.03, "PBEsol": 0.04}], "agreement": {"margin": 0.1, "all methods": {"on_each_member's_sign": {"agree": 2, "disagree": 0, "too_close_to_tell": 2}, "on_each_pair's_order": {"agree": 4, "disagree": 0, "too_close_to_tell": 2}}, "RPBE against r²SCAN": {"on_each_member's_sign": {"agree": 2, "disagree": 0, "too_close_to_tell": 2}, "on_each_pair's_order": {"agree": 4, "disagree": 0, "too_close_to_tell": 2}, "mean_difference": -0.015, "mean_absolute_difference_as_percent_of_the_mean_size": 9.2, "mean_absolute_difference_in_changes_between_members_as_percent_of_their_mean_size": 8.9}, "PBEsol against r²SCAN": {"on_each_member's_sign": {"agree": 2, "disagree": 0, "too_close_to_tell": 2}, "on_each_pair's_order": {"agree": 4, "disagree": 0, "too_close_to_tell": 2}, "mean_difference": 0.0, "mean_absolute_difference_as_percent_of_the_mean_size": 3.1, "mean_absolute_difference_in_changes_between_members_as_percent_of_their_mean_size": 4.4}}}]}